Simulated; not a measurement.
{"material": "Rh(111) on BaO-ended BaTiO₃(001) (cubic perovskite structure)", "family": "metal films on oxides and halides", "design": {"metal": "Rh(111)", "substrate": "BaTiO3(001):BaO"}, "interface": "Rh(111) on BaO-ended BaTiO₃(001) (cubic perovskite structure)", "metal_structure": "fcc", "model": "A clean film on a clean face, at 0 K. It is strained to a common cell with at least six of its atoms to a layer, and never to a smaller one or a multiple of that, even where the two lattices match, so it usually meets the face at many different sites. The work of adhesion is the work to part them, or twice the metal's surface energy if that is less. The contact angle follows from it by the Young–Dupré equation.", "method": "r²SCAN+rVV10 with PAW, in the DFT code. The learned potential PET-MAD searched for the face's reconstruction and the film's placing, and DFT relaxed the lowest that it found, with the ceramic's lower half held and the film's outer layers rigid. There is no dipole correction. The metal's surface energy is for the film's own strain, by r²SCAN+rVV10, with its own PAW datasets and a smooth cutoff centred on 450 eV. The crystal was strained in the plane as the film is, and its planes' spacing was relaxed. A slab of eight such planes, with one cell in the plane and so no room to reconstruct, was relaxed along its normal, and counted from that crystal. Left free, its planes had moved sideways by under 0.5 Å. With no strain that method gives 2.67 J/m², against 2.67 at 450 eV in the DFT code. Each material's crystal and the ceramic's surface energy were calculated once beforehand, and aren't among this design's timed runs. The crystals are from the DFT code, and a surface energy whose method isn't given above is from the DFT code.", "check_against_measurements": {"summary": "The work of adhesion was compared with published wetting, mostly read at second hand (Harding 1970, Ogino 1973, Li 1992, Gladkikh 2015, and others). Nearly all is of liquid drops, whose works were divided by 0.78, the median ratio of the liquids' measured tensions to the calculated surface energies. On 46 pairs, changes were 0.73 J/m² off, against 0.84 for predicting none, but changes of substrate alone were no better than predicting none, and Fe, Co and Ni on silica came out about 1 J/m² too low. So the least change is supported only for a change of metal. A single contact angle, fitted to all pairs, does better, at 0.60. Pairs that reacted in the laboratory were left out, though some are allowed here, such as Ti on MgO. The angle was not scored, and the height and the barrier are unchecked. Three pairs that were found later, on Y₂O₃ and BaTiO₃, were missed by 0.4 to 0.6 J/m², and leave those figures nearly as they are. Only 16 of the listed crystals were compared, so the rest are unchecked, as are films of Sb, Bi and compounds.", "properties": {"work of adhesion": {"bar": "missed, with an error in a change of 0.73 J/m² where at most 0.45 was allowed, and 73% of signs right where 80% were needed", "least_change_taken_as_resolved": "0.8 J/m²"}}, "failed": {"a work of adhesion's change between two substrates": "an error in a change of 0.68 J/m², against a bar of 0.45 and 0.60 for predicting no change"}}, "warnings": ["There is no Hubbard U, and no spin unless the metal is a magnet, so electrons that pass to the oxide's cations are poorly described."], "caution": "Some of these results are doubtful; see the notes after them.", "work_of_adhesion_J_per_m2": 0.78, "work_to_part_J_per_m2": 0.78, "work_to_part_before_sides_relax_J_per_m2": 0.84, "work_to_part_by_PET_MAD_J_per_m2": 0.67, "given_back_as_sides_relax_J_per_m2": {"film": 0.04, "ceramic": 0.02}, "contact_angle_degrees": 135, "metal_surface_energy_J_per_m2": 2.65, "ceramic_surface_energy_mean_of_both_faces_J_per_m2": 1.28, "first_layer_above_highest_ceramic_atom_angstrom": 2.97, "first_layer_to_nearest_ceramic_atom": {"Rh–Ba": {"least_angstrom": 3.11, "mean_angstrom": 3.43, "film_atoms": 12, "film_atoms_near_the_least": 6, "near_means_within_angstrom": 0.35}, "Rh–O": {"least_angstrom": 2.89, "mean_angstrom": 3.4, "film_atoms": 12, "film_atoms_near_the_least": 2, "near_means_within_angstrom": 0.35}, "Rh–Ti": {"least_angstrom": 4.8, "mean_angstrom": 5.14, "film_atoms": 12, "film_atoms_near_the_least": 6, "near_means_within_angstrom": 0.35}}, "in_the_top_angstrom_of_a_cell_of_the_bare_face": "1 O and 1 Ba", "area_angstrom2": 79.3, "film_principal_strains": [0.0513, 0.0116], "angle_as_laid_between_film_shortest_in_plane_bond_and_face_shortest_repeat_degrees": 14.0, "k_mesh": [5, 2, 1], "electron_barrier_with_HSE06_edges_eV": 2.15, "ceramic_HSE06_gap_on_its_mesh_eV": 3.24, "barrier_range_over_the_middle_atoms_eV": 0.15, "barrier_definition": "The bulk's HSE06 conduction edge, lined up on the electrostatic potential at the slab's middle atoms, less the slab's r²SCAN+rVV10 Fermi level. The range is the span of those atoms' line-ups. That span is between single sites of a thin, relaxed slab, and isn't the mean's error. In 173 test designs the innermost atoms alone moved the mean by at most about 0.25 eV.", "structure_relaxed_by_PET_MAD": {"cell_angstrom": [[3.982, 3.982, 0.0], [-7.965, 11.947, 0.0], [0.0, 0.0, 30.59]], "elements": ["Ba", "Ba", "Ba", "Ba", "Ba", "O", "O", "O", "O", "O", "Ti", "Ti", "Ti", "Ti", "Ti", "O", "O", "O", "O", "O", "O", "O", "O", "O", "O", "Ba", "Ba", "Ba", "Ba", "Ba", "O", "O", "O", "O", "O", "Ti", "Ti", "Ti", "Ti", "Ti", "O", "O", "O", "O", "O", "O", "O", "O", "O", "O", "Ba", "Ba", "Ba", "Ba", "Ba", "O", "O", "O", "O", "O", "Ti", "Ti", "Ti", "Ti", "Ti", "O", "O", "O", "O", "O", "O", "O", "O", "O", "O", "Rh", "Rh", "Rh", "Rh", "Rh", "Rh", "Rh", "Rh", "Rh", "Rh", "Rh", "Rh", "Rh", "Rh", "Rh", "Rh", "Rh", "Rh", "Rh", "Rh", "Rh", "Rh", "Rh", "Rh", "Rh", "Rh", "Rh", "Rh", "Rh", "Rh", "Rh", "Rh", "Rh", "Rh", "Rh", "Rh", "Rh", "Rh", "Rh", "Rh", "Rh", "Rh", "Rh", "Rh", "Rh", "Rh", "Rh", "Rh"], "positions_angstrom": [[-4.011, 7.945, 15.541], [-4.012, 11.929, 15.506], [-7.992, 11.925, 15.537], [-0.023, 3.958, 15.524], [-0.03, 7.946, 15.526], [-1.984, 5.982, 15.449], [-1.993, 9.97, 15.462], [-5.962, 9.966, 15.444], [2.001, 1.993, 15.46], [1.998, 5.984, 15.444], [-2.042, 5.935, 13.612], [-2.042, 9.916, 13.616], [-6.024, 9.915, 13.608], [-6.026, 13.899, 13.611], [1.939, 5.935, 13.609], [0.019, 9.964, 13.543], [-3.959, 9.964, 13.534], [-3.96, 13.946, 13.537], [0.024, 1.999, 13.54], [0.02, 5.981, 13.535], [-1.982, 7.985, 13.543], [-1.982, 11.964, 13.537], [-5.964, 11.968, 13.534], [2.0, 3.999, 13.542], [-1.984, 4.001, 13.536], [-3.99, 7.957, 11.51], [-3.99, 11.939, 11.509], [-0.009, -0.008, 11.511], [-0.009, 3.975, 11.51], [-0.009, 7.958, 11.51], [-1.989, 5.978, 11.444], [-1.987, 9.958, 11.444], [-5.97, 9.959, 11.442], [1.994, 1.995, 11.446], [1.996, 5.976, 11.443], [-1.991, 5.974, 9.522], [-1.991, 9.956, 9.522], [-5.974, 9.956, 9.522], [1.991, 1.991, 9.522], [1.991, 5.974, 9.522], [-3.982, 5.974, 9.522], [-3.982, 9.956, 9.522], [-3.982, 13.938, 9.522], [0.0, 1.991, 9.522], [0.0, 5.974, 9.522], [-1.991, 7.965, 9.522], [-1.991, 11.947, 9.522], [-5.974, 11.947, 9.522], [1.991, 3.982, 9.522], [-1.991, 3.982, 9.522], [-3.973, 7.974, 7.445], [-3.973, 11.956, 7.445], [-7.955, 11.956, 7.445], [0.009, 3.991, 7.445], [0.009, 7.974, 7.445], [-2.004, 5.961, 7.501], [-2.004, 9.943, 7.501], [-5.986, 9.943, 7.501], [-5.986, 13.925, 7.501], [1.979, 5.961, 7.501], [-1.915, 6.048, 5.63], [-1.915, 10.03, 5.63], [-5.898, 10.03, 5.63], [-5.898, 14.012, 5.63], [2.067, 6.048, 5.63], [-0.102, 9.892, 5.5], [-4.084, 9.892, 5.5], [-4.084, 13.875, 5.5], [-0.102, 1.928, 5.5], [-0.102, 5.91, 5.5], [-2.054, 7.863, 5.5], [-2.054, 11.845, 5.5], [-6.037, 11.845, 5.5], [1.928, 3.88, 5.5], [-2.054, 3.88, 5.5], [-3.696, 15.551, 18.719], [-3.024, 12.918, 18.671], [-10.329, 22.186, 18.611], [-7.684, 21.535, 18.683], [-7.003, 18.861, 18.679], [-6.342, 16.23, 18.681], [-1.715, 17.557, 18.608], [-1.062, 14.881, 18.667], [-8.347, 24.187, 18.716], [-5.694, 23.522, 18.682], [-5.038, 20.877, 18.675], [-4.372, 18.201, 18.681], [-3.228, 17.1, 20.784], [-2.572, 14.428, 20.804], [-9.892, 23.71, 20.78], [-7.221, 23.059, 20.801], [-6.561, 20.402, 20.785], [-5.891, 17.746, 20.795], [-5.243, 15.084, 20.785], [-0.591, 16.427, 20.746], [-7.87, 25.732, 20.778], [-9.214, 21.068, 20.767], [-4.562, 22.4, 20.785], [-3.909, 19.747, 20.772], [-2.779, 18.618, 22.902], [-2.115, 15.963, 22.902], [-1.451, 13.308, 22.902], [-6.761, 24.592, 22.902], [-6.097, 21.937, 22.902], [-5.434, 19.282, 22.902], [-4.77, 16.627, 22.902], [-4.106, 13.972, 22.902], [-3.442, 11.317, 22.902], [-8.752, 22.6, 22.902], [-8.089, 19.946, 22.902], [-7.425, 17.291, 22.902], [-3.664, 15.521, 25.09], [-3.0, 12.866, 25.09], [-10.301, 22.158, 25.09], [-7.646, 21.494, 25.09], [-6.982, 18.839, 25.09], [-6.319, 16.184, 25.09], [-1.673, 17.512, 25.09], [-1.009, 14.857, 25.09], [-8.31, 24.149, 25.09], [-5.655, 23.486, 25.09], [-4.991, 20.831, 25.09], [-4.328, 18.176, 25.09]]}, "structure_relaxed_by_DFT": {"cell_angstrom": [[3.982, 3.982, 0.0], [-7.965, 11.947, 0.0], [0.0, 0.0, 30.59]], "elements": ["Ba", "Ba", "Ba", "Ba", "Ba", "O", "O", "O", "O", "O", "Ti", "Ti", "Ti", "Ti", "Ti", "O", "O", "O", "O", "O", "O", "O", "O", "O", "O", "Ba", "Ba", "Ba", "Ba", "Ba", "O", "O", "O", "O", "O", "Ti", "Ti", "Ti", "Ti", "Ti", "O", "O", "O", "O", "O", "O", "O", "O", "O", "O", "Ba", "Ba", "Ba", "Ba", "Ba", "O", "O", "O", "O", "O", "Ti", "Ti", "Ti", "Ti", "Ti", "O", "O", "O", "O", "O", "O", "O", "O", "O", "O", "Rh", "Rh", "Rh", "Rh", "Rh", "Rh", "Rh", "Rh", "Rh", "Rh", "Rh", "Rh", "Rh", "Rh", "Rh", "Rh", "Rh", "Rh", "Rh", "Rh", "Rh", "Rh", "Rh", "Rh", "Rh", "Rh", "Rh", "Rh", "Rh", "Rh", "Rh", "Rh", "Rh", "Rh", "Rh", "Rh", "Rh", "Rh", "Rh", "Rh", "Rh", "Rh", "Rh", "Rh", "Rh", "Rh", "Rh", "Rh"], "positions_angstrom": [[-4.003, 7.961, 15.427], [-3.996, 11.941, 15.416], [-7.976, 11.934, 15.428], [-0.009, 3.969, 15.42], [-0.021, 7.962, 15.418], [-1.976, 5.978, 15.416], [-2.01, 9.978, 15.47], [-5.96, 9.969, 15.409], [2.014, 1.971, 15.477], [1.997, 5.988, 15.416], [-2.027, 5.949, 13.552], [-2.032, 9.938, 13.552], [-6.009, 9.934, 13.548], [-6.006, 13.912, 13.552], [1.952, 5.953, 13.552], [0.012, 9.965, 13.516], [-3.96, 9.965, 13.497], [-3.966, 13.946, 13.503], [0.029, 1.997, 13.516], [0.02, 5.981, 13.496], [-1.984, 7.988, 13.514], [-1.982, 11.96, 13.501], [-5.964, 11.966, 13.498], [2.002, 3.989, 13.518], [-1.982, 3.997, 13.495], [-3.988, 7.961, 11.481], [-3.988, 11.945, 11.478], [-0.006, -0.003, 11.482], [-0.005, 3.979, 11.48], [-0.006, 7.962, 11.479], [-1.992, 5.98, 11.455], [-1.987, 9.958, 11.468], [-5.97, 9.959, 11.452], [1.994, 1.994, 11.47], [2.0, 5.971, 11.456], [-1.991, 5.974, 9.522], [-1.991, 9.956, 9.522], [-5.974, 9.956, 9.522], [1.991, 1.991, 9.522], [1.991, 5.974, 9.522], [-3.982, 5.974, 9.522], [-3.982, 9.956, 9.522], [-3.982, 13.938, 9.522], [0.0, 1.991, 9.522], [0.0, 5.974, 9.522], [-1.991, 7.965, 9.522], [-1.991, 11.947, 9.522], [-5.974, 11.947, 9.522], [1.991, 3.982, 9.522], [-1.991, 3.982, 9.522], [-3.973, 7.974, 7.445], [-3.973, 11.956, 7.445], [-7.955, 11.956, 7.445], [0.009, 3.991, 7.445], [0.009, 7.974, 7.445], [-2.004, 5.961, 7.501], [-2.004, 9.943, 7.501], [-5.986, 9.943, 7.501], [-5.986, 13.925, 7.501], [1.979, 5.961, 7.501], [-1.915, 6.048, 5.63], [-1.915, 10.03, 5.63], [-5.898, 10.03, 5.63], [-5.898, 14.012, 5.63], [2.067, 6.048, 5.63], [-0.102, 9.892, 5.5], [-4.084, 9.892, 5.5], [-4.084, 13.875, 5.5], [-0.102, 1.928, 5.5], [-0.102, 5.91, 5.5], [-2.054, 7.863, 5.5], [-2.054, 11.845, 5.5], [-6.037, 11.845, 5.5], [1.928, 3.88, 5.5], [-2.054, 3.88, 5.5], [-3.69, 15.55, 18.5], [-3.0, 12.931, 18.452], [-10.306, 22.172, 18.344], [-7.663, 21.544, 18.472], [-6.995, 18.854, 18.468], [-6.336, 16.243, 18.471], [-1.726, 17.575, 18.334], [-1.076, 14.857, 18.442], [-8.347, 24.187, 18.498], [-5.7, 23.503, 18.468], [-5.049, 20.89, 18.46], [-4.387, 18.198, 18.466], [-3.219, 17.105, 20.565], [-2.569, 14.432, 20.601], [-9.894, 23.707, 20.564], [-7.221, 23.066, 20.598], [-6.562, 20.402, 20.583], [-5.885, 17.748, 20.6], [-5.24, 15.082, 20.57], [-0.592, 16.432, 20.521], [-7.861, 25.741, 20.559], [-9.213, 21.073, 20.556], [-4.556, 22.406, 20.583], [-3.907, 19.751, 20.563], [-2.778, 18.62, 22.669], [-2.115, 15.965, 22.669], [-1.451, 13.31, 22.669], [-6.761, 24.594, 22.669], [-6.097, 21.939, 22.669], [-5.433, 19.284, 22.669], [-4.77, 16.629, 22.669], [-4.106, 13.974, 22.669], [-3.442, 11.319, 22.669], [-8.752, 22.603, 22.669], [-8.088, 19.948, 22.669], [-7.425, 17.293, 22.669], [-3.664, 15.523, 24.856], [-3.0, 12.868, 24.856], [-10.301, 22.16, 24.856], [-7.646, 21.496, 24.856], [-6.982, 18.842, 24.856], [-6.318, 16.186, 24.856], [-1.672, 17.514, 24.856], [-1.009, 14.859, 24.856], [-8.31, 24.151, 24.856], [-5.655, 23.488, 24.856], [-4.991, 20.833, 24.856], [-4.327, 18.178, 24.856]]}, "notes_on_the_results": {"warnings": ["To fit the cell, the film's area is enlarged by over 5%. The metal's surface energy is that strained film's. The comparison with measurements used unstrained ones, so it doesn't test this one.", "The work to part, the contact angle and any cap on the work of adhesion are the strained film's too. A thick film or a drop would shed the strain, and its values would need a less strained cell."]}, "run_times": ["search of a film's placings with PET-MAD (123 atoms): 137 s on 16 vCPUs (Intel Xeon).", "r²SCAN+rVV10 relaxation of a slab, 5 runs (48 to 123 atoms): 50 to 554 s each on 16 vCPUs (AMD EPYC, Intel Xeon).", "r²SCAN+rVV10 relaxation of a joined cell (123 atoms): 614 s on 16 vCPUs (Intel Xeon).", "r²SCAN+rVV10 relaxation of a bare slab, 2 runs (75 atoms): 80 to 185 s each on 16 vCPUs (AMD EPYC, Intel Xeon).", "r²SCAN+rVV10 relaxation of a bare film in the DFT code, 2 runs (48 atoms): 248 to 393 s each on 16 vCPUs (Intel Xeon).", "r²SCAN+rVV10 single point of a crystal (5 atoms): 4 s on 16 vCPUs (Intel Xeon).", "HSE06 single point of a crystal (5 atoms): 20 s on 16 vCPUs (Intel Xeon).", "r²SCAN+rVV10 single point of a joined cell (123 atoms): 103 s on 16 vCPUs (AMD EPYC).", "r²SCAN+rVV10 relaxation of a metal's crystal and slab, 4 runs (8 atoms): 26 to 64 s each on 16 vCPUs (AMD EPYC, Intel Xeon)."]}